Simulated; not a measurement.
{"formula": "Y3Ni5Si", "space_group": "Imma", "property": "relaxed structure and formation energy", "method": {"name": "r²SCAN", "program": "dft", "known_error": "On alloys and other crystals with few anions or none in our tests, it missed measured formation enthalpies by 0.05 eV per atom and volumes by 1.5% on average. Its competing phases and elements may have used any of our builds. Put on one zero, their energies agreed within 0.13 meV per atom in nine of ten, but about one magnetic run in fifty ended in another state."}, "notes": ["A learned potential took the relaxation's first steps, and DFT finished it. No distortion of lower symmetry was looked for, except any that an order of spins or orbitals brings, so the crystal may be unstable against one.", "The hull is built from a list of measured and predicted phases of these elements, in the same method. Most of those were relaxed by a learned potential and then loosely by DFT, which in a few left the potential's cell as it was.", "In our tests the cohesive energies of 22 transition metals missed by 0.4 eV per atom on average, and a compound carries its elements' errors in proportion.", "The states at the Fermi level are averaged over about 0.1 eV.", "A label such as Y1 counts that element's sites, in the structure's order.", "The formation energy is relative to hcp Y (ferromagnetic in r²SCAN, unlike the real metal; the moments lower that metal by about 40 meV per Y atom), ferromagnetic fcc Ni and diamond Si.", "Our list of phases has no other structure of this formula, so none was compared."], "values": {"formation_energy_eV_per_atom": -0.484, "energy_above_hull_meV_per_atom": 49, "cohesive_energy_eV_per_atom": 4.96, "band_gap_eV": 0.0, "states_at_fermi_level_per_eV_per_atom": 0.58, "unenhanced_sommerfeld_coefficient_mJ_per_K2_per_mol_of_atoms": 1.38, "density_g_per_cm3": 6.67, "volume_Å3_per_atom": 16.28, "magnetic_order": "none", "dimensions_of_bonding": 3, "is_polar": false, "nearest_neighbours_Å": {"Ni–Si": 2.29, "Y–Ni": 2.74}, "neighbours": {"Y1": "10 Ni (4 at 2.74, 4 at 3.08 and 2 at 3.19 Å), 1 Si at 2.87 Å and 4 Y (2 at 3.49 and 2 at 3.62 Å)", "Y2": "10 Ni at 2.74 to 3.03 Å, 1 Si at 2.94 Å and 5 Y (1 at 3.39, 3 at 3.49 and 1 at 3.62 Å)", "Ni1": "2 Si at 2.29 Å (180° apart), 4 Ni at 2.81 Å and 6 Y (4 at 2.99 and 2 at 3.19 Å)", "Ni2": "1 Si at 2.30 Å, 4 Ni at 2.72 to 2.81 Å and 6 Y at 2.74 to 3.08 Å", "Si": "6 Ni (2 at 2.29 and 4 at 2.30 Å) and 3 Y (1 at 2.87 and 2 at 2.94 Å)"}, "lowest_mixture_of_other_formulas": [{"formula": "Y3Ni6Si2", "space_group": "Im-3m", "share_of_atoms": 0.611, "formation_energy_eV_per_atom": -0.635, "structure_is_from": "the Materials Project"}, {"formula": "YNi", "space_group": "Pnma", "share_of_atoms": 0.235, "formation_energy_eV_per_atom": -0.374, "structure_is_from": "the Materials Project"}, {"formula": "Y15Ni32", "space_group": "F-43m", "share_of_atoms": 0.154, "formation_energy_eV_per_atom": -0.371, "structure_is_from": "the Materials Project"}], "energy_above_that_mixture_meV_per_atom": 49}, "structure": {"cell": {"a": 6.958, "b": 11.969, "c": 7.036}, "sites": [["Y", "4e", 0, 0.25, 0.6293], ["Y", "8h", 0, 0.0469, 0.2729], ["Ni", "4c", 0.25, 0.25, 0.25], ["Ni", "16j", 0.1987, 0.1082, 0.9363], ["Si", "4e", 0, 0.25, 0.0379]], "relaxed_in": "r²SCAN", "before_relaxation": {"source": "a guess, made by putting other elements into a known structure and scaling its cell", "space_group": "Imma", "cell": {"a": 6.875, "b": 12.13, "c": 7.059}, "sites": [["Y", "4e", 0, 0.25, 0.6328], ["Y", "8h", 0, 0.0491, 0.2695], ["Ni", "4c", 0.25, 0.25, 0.25], ["Ni", "16j", 0.1972, 0.1082, 0.9373], ["Si", "4e", 0, 0.25, 0.0377]]}}, "notes_on_the_results": {"notes": ["No lower state came from starting with parallel spins."]}, "run_times": {"relaxation_and_ground_state": ["The learned potential PET-OMat, first guess at the structure, which DFT may not use (18 atoms): 14 s on 4 vCPUs (Intel Xeon).", "r²SCAN single point, 2 runs (18 atoms): 27 s (5×5×5 k-mesh, light settings) and 28 s (32 k-points, spin-polarised) on 4 vCPUs (Intel Xeon).", "r²SCAN single point, 3 runs (18 atoms): from 8 s to 14 s (both of those: 5×5×5 k-mesh, spin-polarised, light settings) on 16 vCPUs, summing to 31 s.", "r²SCAN relaxation (18 atoms, 128 k-points, 5 steps): 12 s on 16 vCPUs (AMD EPYC).", "r²SCAN single point with band energies (18 atoms, 144 k-points, bands at 141 k-points): 35 s on 16 vCPUs (Intel Xeon).", "Together these used 25 vCPU-minutes."]}}